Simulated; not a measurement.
{"formula": "Hf4InSnB2", "space_group": "P-6m2", "property": "orbital make-up of the electronic states", "method": {"name": "r²SCAN, with Löwdin's projections of the states", "program": "our DFT code", "known_error": "In our tests on 61 crystals, our DFT code and VASP agreed within 0.05 eV on a centre and 1 point on a share nine times in ten, but another choice of orbitals often changes a share by 10 to 60% of itself, and typically moves a centre by 0.1 eV, or by 0.3 for an early metal's d and 0.7 for a metal's p."}, "notes": ["Our DFT code projects the states on free atoms' orbitals, made orthogonal by Löwdin's method, and our own script averages over energy, so counts and shares are approximate.", "A shell's centre is the mean energy of the middle 80% of its filled states, over all its element's atoms, and its marks are the means around their 10% and 90% points. Its count includes its share of the bonds, so a formally empty shell has one too.", "Energies are from the Fermi level, and states are counted down to −17 eV. A shell may have gaps between its marks, so its centre is a mean and needn't be a level. Weight in a distant band can pull a mark far out, and the centre too.", "Densities of states are of both spins, and are converged to about 5%, except beside narrow peaks and in dips. Those at the Fermi level are averaged over about 0.1 eV, so beside a steep edge they take in its tail.", "The rest of the states lies in shells that aren't named, such as most elements' outer s, or in no orbital, as between the atoms. Most metals' empty p shells aren't projected on, so their neighbours' counts and shares take in part of that weight.", "These states are calculated without spin–orbit coupling, which would split Hf 5d, In 5p and Sn 5p."], "values": {"filled_shells": {"Hf 5d": {"electrons_per_atom": 2.9, "centre_eV": -2.01, "lower_mark_eV": -6.0, "upper_mark_eV": -0.5}, "In 5s": {"electrons_per_atom": 1.2, "centre_eV": -4.95, "lower_mark_eV": -7.4, "upper_mark_eV": -1.9}, "In 5p": {"electrons_per_atom": 2.2, "centre_eV": -2.03, "lower_mark_eV": -6.1, "upper_mark_eV": -0.4}, "Sn 5s": {"electrons_per_atom": 1.4, "centre_eV": -7.24, "lower_mark_eV": -9.6, "upper_mark_eV": -3.3}, "Sn 5p": {"electrons_per_atom": 2.8, "centre_eV": -2.58, "lower_mark_eV": -6.5, "upper_mark_eV": -0.8}, "B 2p": {"electrons_per_atom": 2.7, "centre_eV": -1.86, "lower_mark_eV": -4.0, "upper_mark_eV": -0.8}}, "states_at_the_fermi_level_per_eV_per_atom": 0.39, "mean_states_per_eV_per_atom_in_ranges_from_the_fermi_level": {"−1.5 to 0 eV": 0.91, "−0.3 to 0 eV": 0.41, "0 to 0.3 eV": 0.33, "0 to 1.5 eV": 0.31}, "shares_at_the_fermi_level_percent": {"Hf 5d": 71, "In 5p": 11, "B 2p": 6, "Sn 5p": 6, "In 5s": 1, "Sn 5s": 1, "the rest": 4}, "states_at_the_fermi_level_per_eV_per_atom_of_its_element": {"Hf 5d": 0.55, "In 5s": 0.038, "In 5p": 0.35, "Sn 5s": 0.02, "Sn 5p": 0.17, "B 2p": 0.097}}, "structure": {"cell": {"a": 3.423, "c": 14.832}, "sites": [["Hf", "2g", 0, 0, 0.3386], ["Hf", "2h", "1/3", "2/3", 0.1687], ["In", "1a", 0, 0, 0], ["Sn", "1d", "1/3", "2/3", 0.5], ["B", "2i", "2/3", "1/3", 0.2537]], "relaxed_in": "r²SCAN", "starting_structure": "a calculated one from the Open Quantum Materials Database"}, "ground_state": {"method": "r²SCAN", "program": "our DFT code", "energy_above_hull_meV_per_atom": 69, "magnetic_order": "none"}, "notes_on_the_results": {"notes": ["Within 1.5 eV of the Fermi level the density of states, per eV and atom and averaged over about 0.1 eV, is highest (1.54) at −0.85 eV. It stays above half of that from −1.68 to −0.53 eV, which reaches beyond those 1.5 eV. Within 1.5 eV of the Fermi level it is lowest (0.29) at +1.20 eV."]}, "run_times": {"this_property": ["Our DFT code, r²SCAN single point with density of states (8 atoms, 432 k-points, 2,420-point k-mesh for the density of states): 86 s on 4 vCPUs (AMD EPYC)."]}}